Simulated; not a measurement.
{"formula": "CuScTe2", "space_group": "C2/m", "property": "Seebeck coefficient against doping and temperature", "of": {"carriers": "holes"}, "method": {"name": "Boltzmann equation at a constant relaxation time, on r²SCAN's bands with spin–orbit coupling and without rVV10", "program": "The DFT code and BoltzTraP2 26.3.1", "known_error": "In our tests on six undoped semimetals at 300 K, it had the wrong sign in four, and missed the measured coefficients by 9 to 177 μV/K. In later tests with the DFT code on ScAs and WSi₂, whose bands overlap by over 1 eV, it had the right signs, and missed their small coefficients by up to 7 μV/K. In our tests on 18 doped crystals with gaps under 1 eV in r²SCAN, it missed 76 measured coefficients by 24 μV/K in the median, and nine in ten by under 100."}, "notes": ["BoltzTraP2 interpolated the bands from 466 k-points that symmetry leaves distinct, and misses further points near the edges by about 1 meV.", "The undoped values hang on the gap, and the coefficient above all on the assumption that electrons and holes have the same relaxation time.", "Each mass is that of one parabolic band with as many holes and the same conductivity or Seebeck coefficient. Those are of the holes alone, and count the undoped crystal's own among them.", "The values without an axis are for grains of all orientations side by side. In so low a symmetry the axes are the conductivity's principal ones, which are found anew at each doping and temperature.", "While one sign of carrier conducts, the coefficient depends on how the relaxation time changes with energy, and not on its length. The second set of values has scattering in proportion to the density of states, which in doped crystals missed measurements by more, nearly always falling short, and sometimes had the wrong sign.", "Doping only moves the Fermi level in the static crystal's bands, which is crude at 10²¹ per cm³. Phonon drag and polarons are left out, and whether the crystal can be so doped or so heated isn't calculated.", "The remaining notes are on the crystal's structure and ground state.", "The ground state's two gaps alone don't show whether spin–orbit coupling has inverted the bands.", "r²SCAN+rVV10 puts Cu's and Ag's filled d levels too high, so such a compound's gap is typically 0.6 to 1.1 eV too narrow, and can close.", "With spin–orbit coupling a gap in r²SCAN+rVV10 is usually too narrow, unless the bands are inverted, so it needn't be nearer the real one than the gap without."], "caution": "Some of these results are doubtful; see the notes after them.", "values": {"net_doping_per_cm3": [1e+18, 1e+19, 1e+20, 1e+21], "seebeck_coefficient_microvolt_per_K": {"300 K": [130, 178, 75, null], "600 K": [60, 110, 131, null], "900 K": [51, 68, 138, null]}, "seebeck_coefficient_with_scattering_by_density_of_states_microvolt_per_K": {"300 K": [191, 102, 37, null], "600 K": [140, 134, 72, null], "900 K": [124, 122, 95, null]}, "seebeck_coefficient_by_axis_microvolt_per_K": {"best conducting": {"300 K": [217, 171, 70, null], "600 K": [-28, 90, 125, null], "900 K": [-23, -1, 146, null]}, "second": {"300 K": [19, 184, 77, null], "600 K": [166, 130, 136, null], "900 K": [43, 61, 126, null]}, "third": {"300 K": [136, 184, 79, null], "600 K": [57, 110, 133, null], "900 K": [160, 162, 142, null]}}, "conductivity_over_relaxation_time_1e18_per_ohm_m_s": {"300 K": [0.23, 0.84, 7.4, null], "600 K": [1.7, 1.9, 7.1, null], "900 K": [4.7, 4.8, 8.0, null]}, "conductivity_over_relaxation_time_by_axis_1e18_per_ohm_m_s": {"best conducting": {"300 K": [0.27, 1.1, 8.2, null], "600 K": [1.9, 2.0, 7.8, null], "900 K": [5.3, 5.4, 8.2, null]}, "second": {"300 K": [0.22, 0.74, 7.0, null], "600 K": [1.6, 1.9, 6.8, null], "900 K": [4.6, 4.7, 7.9, null]}, "third": {"300 K": [0.2, 0.69, 6.9, null], "600 K": [1.6, 1.8, 6.8, null], "900 K": [4.0, 4.3, 7.8, null]}}, "undoped_seebeck_coefficient_microvolt_per_K": {"300 K": 59, "600 K": 53, "900 K": 50}, "undoped_seebeck_coefficient_with_scattering_by_density_of_states_microvolt_per_K": {"300 K": 203, "600 K": 141, "900 K": 124}, "undoped_seebeck_coefficient_by_axis_microvolt_per_K": {"best conducting": {"300 K": 67, "600 K": -36, "900 K": -25}, "second": {"300 K": 47, "600 K": 164, "900 K": 41}, "third": {"300 K": 65, "600 K": 50, "900 K": 159}}, "undoped_conductivity_over_relaxation_time_1e18_per_ohm_m_s": {"300 K": 0.2, "600 K": 1.7, "900 K": 4.6}, "undoped_conductivity_over_relaxation_time_by_axis_1e18_per_ohm_m_s": {"best conducting": {"300 K": 0.22, "600 K": 1.9, "900 K": 5.3}, "second": {"300 K": 0.21, "600 K": 1.6, "900 K": 4.6}, "third": {"300 K": 0.17, "600 K": 1.6, "900 K": 4.0}}, "undoped_carriers_of_each_sign_per_cm3": {"300 K": 1.6e+18, "600 K": 1.6e+19, "900 K": 4.8e+19}, "fermi_level_below_the_valence_band_top_eV": {"300 K": [-0.01, 0.04, 0.18, null], "600 K": [0.01, 0.03, 0.16, null], "900 K": [0.04, 0.05, 0.14, null]}, "conductivity_mass_in_electron_masses": {"300 K": [0.33, 0.34, 0.38, null], "600 K": [0.37, 0.38, 0.4, null], "900 K": [0.41, 0.41, 0.43, null]}, "seebeck_mass_in_electron_masses": {"300 K": [0.35, 0.39, 0.56, null], "600 K": [0.5, 0.51, 0.57, null], "900 K": [0.57, 0.57, 0.6, null]}, "highest_power_factor_over_relaxation_time_1e10_W_per_m_K2_s": {"300 K": 4.3, "600 K": 13, "900 K": 24}, "doping_at_that_power_factor_per_cm3": {"300 K": 7e+19, "600 K": 2e+20, "900 K": 4e+20}, "seebeck_coefficient_at_that_power_factor_microvolt_per_K": {"300 K": 91, "600 K": 108, "900 K": 98}, "with_a_coefficient_of_at_least_100_microvolt_per_K": {"highest_power_factor_over_relaxation_time_1e10_W_per_m_K2_s": {"300 K": 4.2, "900 K": 24}, "doping_at_that_power_factor_per_cm3": {"300 K": 5e+19, "900 K": 4e+20}, "seebeck_coefficient_at_that_power_factor_microvolt_per_K": {"300 K": 102, "900 K": 101}}, "gap_of_these_bands_eV": 0.11}, "structure": {"cell": {"a": 15.099, "b": 4.141, "c": 7.174, "beta": 116.93}, "sites": [["Cu", "4i", 0.0642, 0, 0.4122], ["Sc", "4i", 0.2606, 0, 0.2764], ["Te", "4i", 0.1276, 0, 0.8107], ["Te", "4i", 0.3795, 0, 0.7236]], "relaxed_in": "r²SCAN+rVV10", "starting_structure": "a calculated one, made by putting other elements into a structure from the Materials Project or the Crystallography Open Database and relaxing it with the learned potential PET-OMat"}, "ground_state": {"method": "r²SCAN+rVV10", "program": "dft", "energy_above_hull_meV_per_atom": 14, "magnetic_order": "none"}, "notes_on_the_results": {"notes": ["The undoped crystal's own electrons and holes change the coefficient by 10 μV/K or more up to 10¹⁸ per cm³ at 300 K, up to 10¹⁹ at 600 K and up to 10²⁰ at 900 K, and the second set's often at heavier doping and lower temperature too. Those values hang on the gap, and on giving electrons and holes the same relaxation time. r²SCAN usually makes a gap too narrow. HSE06 gives these bands a gap of 0.48 eV.", "The bands have a gap of 0.11 eV, against a gap of 0.31 eV without spin–orbit coupling. A narrow gap or an overlap can change much with the method, and these results with it.", "Within 0.3 eV of their top, the valence bands have maxima at Γ (one valley) and at Γ (one valley, 0.09 eV lower).", "A null Seebeck coefficient at one doping is where the Fermi level would lie over 0.5 eV beyond the gap, which wasn't calculated.", "The highest power factor is sought among the dopings of 10¹⁷ to 10²¹ per cm³ that give the coefficient the carriers' own sign, and leave the Fermi level within 0.5 eV of the gap. At 300 and 900 K its coefficient is under 100 μV/K in size, so the carriers' own conduction of heat would leave a poor thermoelectric.", "The remaining notes are on the crystal's structure and ground state.", "Another structure of this formula, one built by analogy with a form of AgScS₂, in space group R3m, lies 6 meV per atom below the crystal."]}, "run_times": {"this_property": ["r²SCAN single point, 2 runs (8 atoms): 10 s (48 k-points) and 15 s (192 k-points) on 4 vCPUs (AMD EPYC).", "r²SCAN single point with band energies (8 atoms, 135 k-points, bands at 204 k-points): 15 s on 16 vCPUs (AMD EPYC).", "r²SCAN single point with band energies (8 atoms, 135 k-points, bands at 27 k-points): 14 s on 4 vCPUs (AMD EPYC).", "r²SCAN+SOC single point with band energies, 4 runs (8 atoms, 96 k-points): from 17 s (bands at 5 k-points) to 63 s (bands at 192 k-points) on 16 vCPUs (Intel Xeon), summing to 3.1 min.", "BoltzTraP2, band interpolation and Boltzmann transport (8 atoms, 8 bands, 466 irreducible k-points): 26 s on 4 vCPUs (AMD EPYC).", "BoltzTraP2, band interpolation and search for valleys (8 atoms, 8 bands, 466 irreducible k-points): 21 s on 4 vCPUs (AMD EPYC).", "Together these used 60 vCPU-minutes."]}}